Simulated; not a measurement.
{"material": "amorphous Pr₀.₆Sc₀.₄O₁.₅ on 4H-SiC", "family": "amorphous insulators on GaN and silicon carbide", "design": {"channel": "4H-SiC", "host": "Pr", "guest": "Sc", "share": 0.4, "nitrogen": 0}, "what": "one cell of amorphous Pr₀.₆Sc₀.₄O₁.₅", "formula": "Pr24Sc16O60", "method": "Quenched from the melt with the learned potential PET-MAD, which also gave the vibrations, and relaxed with its cell in r²SCAN (our DFT code). The gap with vibrations is from one snapshot, so its difference from the gap at rest is noisy. A gap is at Γ. It passes over one filled level for every 20 anions, and up to as many empty ones that are spread over fewer than ten atoms. The optical permittivity is from r²SCAN in VASP.", "check_against_measurements": {"summary": "Barriers for holes were compared with 18 photoemission values from three groups, mostly of simple oxides on GaN. A change of insulator within one group's values was 0.63 eV off, against 1.03 eV for predicting no change, but among the metal oxides alone it was hardly better than predicting no change. Barriers for electrons failed the same check (1.6 eV off, no better than no change), and oxynitrides, the interface's own dipole and the other properties are unchecked.", "properties": {"barrier for holes": {"bar": "missed, with an error in a change of 0.63 eV, where 0.5 was allowed and predicting no change gives 1.03", "least_change_taken_as_resolved": "0.65 eV"}}, "failed": {"barrier for electrons": "an error in a change of 1.63 eV, against a bar of 0.50 and 1.60 for predicting no change"}}, "known_limit": "Against 12 measured cases on GaN and SiC, ten of this method's conduction edges were within about 0.8 eV, as often high as low. MgO's was about 3 eV too low, and that of an oxide of Al and Ti 1.5 eV too high. So a change in the barrier for electrons between insulators was no better than predicting none. Where our DFT code holds a lanthanide's 4f shell in the core, it uses pslibrary's PAW files with an added f projector. That projector was set by agreement with VASP, so a repeat in VASP isn't wholly independent.", "caveats": ["The learned potential treated Pr as La. DFT has Pr with its 4f shell in the core, so the edges leave out any 4f levels.", "By our own rule, a cell is partly crystallised if its cations' strongest Bragg peak is over half a perfect crystal's. Glassy ones have 0.15 to 0.4 of it, and some lie between.", "The hybrid's gaps of these glasses can miss those of real films by about 2 eV either way. Silica's is 9.9 eV against a measured 8.9 (Afanas'ev and Stesmans, 2000), and MgO's barriers on GaN are 2.3 eV for holes and 0.1 for electrons, against a measured 1.2 and 2.8 (Supardan and colleagues, 2019)."], "quench_ps": 15.0, "partly_crystallised": false, "density_g_cm3": 5.382, "optical_permittivity_zz": 4.087, "gap_ev": {"r2scan": 4.061, "hse06": 5.031, "dielectric_dependent_pbe0": 5.722, "dielectric_dependent_pbe0_with_vibrations": 5.489}, "cations": {"Pr": {"anions_around": 6.417, "median_bond_angstrom": 2.43}, "Sc": {"anions_around": 5.5, "median_bond_angstrom": 2.082}}, "largest_force_left_ev_angstrom": 0.012, "structure_from_learned_potential": {"lattice_angstrom": [[11.73, 0.0, 0.0], [0.0, 11.73, 0.0], [0.0, 0.0, 11.73]], "sites_fractional": [["Pr", 0.258, 0.2893, 0.5566], ["O", 0.7121, 0.5564, 0.0461], ["O", 0.0917, 0.1109, 0.5465], ["Sc", 0.5947, 0.757, 0.8524], ["Pr", 0.98, 0.7682, 0.3725], ["Pr", 0.4239, 0.7242, 0.2897], ["Sc", 0.0839, 0.2141, 0.7856], ["Pr", 0.7832, 0.9938, 0.8416], ["O", 0.5396, 0.3217, 0.1709], ["O", 0.9566, 0.8804, 0.7741], ["O", 0.3395, 0.5063, 0.8309], ["Pr", 0.2042, 0.9997, 0.4194], ["O", 0.8501, 0.8685, 0.2501], ["Sc", 0.346, 0.0328, 0.8321], ["O", 0.5964, 0.4936, 0.5001], ["Sc", 0.9256, 0.2835, 0.0046], ["Pr", 0.2478, 0.9091, 0.1273], ["O", 0.4469, 0.1704, 0.8649], ["Pr", 0.9742, 0.2183, 0.4072], ["Sc", 0.0074, 0.9737, 0.6298], ["O", 0.3598, 0.7323, 0.4854], ["O", 0.4551, 0.7204, 0.7549], ["Sc", 0.6287, 0.2382, 0.877], ["O", 0.6059, 0.8033, 0.2258], ["Sc", 0.2069, 0.699, 0.5412], ["Pr", 0.5527, 0.9421, 0.0863], ["O", 0.1622, 0.5666, 0.645], ["O", 0.829, 0.1012, 0.3392], ["Sc", 0.4623, 0.2123, 0.0641], ["Pr", 0.971, 0.4902, 0.5906], ["Pr", 0.187, 0.2349, 0.1264], ["O", 0.9322, 0.625, 0.74], ["Sc", 0.8364, 0.2641, 0.7205], ["O", 0.7541, 0.3999, 0.3491], ["Pr", 0.8007, 0.7519, 0.6392], ["Pr", 0.7117, 0.5988, 0.3617], ["O", 0.1358, 0.6054, 0.9067], ["Pr", 0.5316, 0.5092, 0.0582], ["O", 0.1455, 0.4242, 0.203], ["O", 0.5411, 0.9973, 0.4714], ["Pr", 0.8168, 0.5136, 0.8772], ["O", 0.1285, 0.0434, 0.0655], ["O", 0.6601, 0.87, 0.7291], ["O", 0.1769, 0.0625, 0.8029], ["O", 0.1328, 0.6353, 0.403], ["Sc", 0.1695, 0.4755, 0.3588], ["Pr", 0.7131, 0.9389, 0.3798], ["O", 0.0741, 0.2298, 0.9503], ["O", 0.4046, 0.9975, 0.6818], ["O", 0.3682, 0.9249, 0.2967], ["O", 0.0892, 0.3756, 0.4679], ["O", 0.5271, 0.556, 0.2628], ["Sc", 0.1747, 0.4873, 0.7924], ["O", 0.37, 0.1158, 0.1632], ["O", 0.2959, 0.7124, 0.1321], ["Pr", 0.4953, 0.8362, 0.5939], ["Pr", 0.3214, 0.7099, 0.917], ["O", 0.9517, 0.445, 0.0122], ["O", 0.6583, 0.7606, 0.4864], ["O", 0.6037, 0.0593, 0.2455], ["O", 0.3575, 0.158, 0.4449], ["O", 0.6028, 0.2432, 0.4483], ["O", 0.4353, 0.3242, 0.66], ["O", 0.9112, 0.6399, 0.231], ["O", 0.8858, 0.9088, 0.5302], ["O", 0.8666, 0.2972, 0.5534], ["Pr", 0.538, 0.5069, 0.6975], ["O", 0.7925, 0.2928, 0.8974], ["Pr", 0.7181, 0.2307, 0.2303], ["Pr", 0.7805, 0.7383, 0.107], ["O", 0.118, 0.1357, 0.2971], ["Pr", 0.5247, 0.144, 0.6109], ["O", 0.9853, 0.3639, 0.753], ["Pr", 0.487, 0.3863, 0.358], ["O", 0.685, 0.8643, 0.9677], ["O", 0.3372, 0.3167, 0.0139], ["O", 0.8662, 0.6271, 0.4913], ["Sc", 0.4568, 0.0675, 0.3318], ["O", 0.9393, 0.116, 0.745], ["O", 0.5054, 0.6933, 0.9882], ["Sc", 0.0638, 0.9886, 0.9145], ["O", 0.9096, 0.2274, 0.161], ["O", 0.7195, 0.4, 0.6886], ["O", 0.3855, 0.9223, 0.9585], ["O", 0.6883, 0.1538, 0.7391], ["Sc", 0.711, 0.3591, 0.5105], ["O", 0.2195, 0.3179, 0.757], ["O", 0.1221, 0.8508, 0.5489], ["Pr", 0.0538, 0.5764, 0.1011], ["O", 0.1381, 0.8375, 0.9375], ["O", 0.6208, 0.1385, 0.0156], ["Pr", 0.9599, 0.0242, 0.1847], ["O", 0.3141, 0.4308, 0.4276], ["O", 0.9176, 0.6858, 0.9742], ["O", 0.9086, 0.0058, 0.991], ["Sc", 0.0195, 0.73, 0.8526], ["O", 0.5456, 0.3885, 0.8851], ["O", 0.6807, 0.6318, 0.7795], ["Sc", 0.3763, 0.3328, 0.8423], ["O", 0.1047, 0.8944, 0.2773]]}, "structure_after_r2scan": {"lattice_angstrom": [[11.863, -0.621, -0.227], [-0.621, 11.505, -0.145], [-0.227, -0.145, 11.479]], "sites_fractional": [["Pr", 0.2646, 0.2911, 0.5418], ["O", 0.6773, 0.6148, 0.9952], ["O", 0.0907, 0.1343, 0.5869], ["Sc", 0.6103, 0.7357, 0.8693], ["Pr", 0.9774, 0.7704, 0.378], ["Pr", 0.4165, 0.7164, 0.2996], ["Sc", 0.085, 0.2041, 0.763], ["Pr", 0.7639, 0.0195, 0.8824], ["O", 0.5652, 0.327, 0.123], ["O", 0.9862, 0.8627, 0.7617], ["O", 0.33, 0.4899, 0.8881], ["Pr", 0.2142, 0.0017, 0.3915], ["O", 0.8499, 0.8727, 0.2618], ["Sc", 0.3265, 0.0187, 0.8471], ["O", 0.6007, 0.4884, 0.4786], ["Sc", 0.9365, 0.2841, 0.96], ["Pr", 0.2349, 0.88, 0.1172], ["O", 0.4391, 0.1659, 0.8345], ["Pr", 0.9782, 0.2047, 0.4394], ["Sc", 0.043, 0.9612, 0.6298], ["O", 0.3654, 0.7266, 0.493], ["O", 0.4754, 0.6791, 0.7488], ["Sc", 0.6165, 0.2449, 0.8768], ["O", 0.5998, 0.807, 0.2521], ["Sc", 0.2128, 0.7202, 0.5543], ["Pr", 0.5437, 0.9184, 0.0957], ["O", 0.1641, 0.6452, 0.6996], ["O", 0.8369, 0.1189, 0.3176], ["Sc", 0.4571, 0.183, 0.0738], ["Pr", 0.9835, 0.5048, 0.5844], ["Pr", 0.1992, 0.2442, 0.1314], ["O", 0.9251, 0.6144, 0.7372], ["Sc", 0.8213, 0.2722, 0.7168], ["O", 0.7296, 0.3969, 0.3228], ["Pr", 0.8125, 0.758, 0.6484], ["Pr", 0.707, 0.6097, 0.349], ["O", 0.1361, 0.5918, 0.9298], ["Pr", 0.5046, 0.5105, 0.0366], ["O", 0.133, 0.4181, 0.2047], ["O", 0.5468, 0.991, 0.4857], ["Pr", 0.8072, 0.5197, 0.8777], ["O", 0.1316, 0.0479, 0.0601], ["O", 0.6762, 0.8684, 0.752], ["O", 0.1627, 0.0588, 0.7967], ["O", 0.1124, 0.6228, 0.4402], ["Sc", 0.179, 0.4835, 0.3589], ["Pr", 0.7141, 0.9443, 0.3788], ["O", 0.1095, 0.2885, 0.9435], ["O", 0.3987, 0.947, 0.7175], ["O", 0.3666, 0.9326, 0.2817], ["O", 0.0984, 0.3802, 0.4721], ["O", 0.5164, 0.5565, 0.24], ["Sc", 0.1499, 0.4376, 0.8564], ["O", 0.385, 0.1891, 0.2315], ["O", 0.2503, 0.6886, 0.1857], ["Pr", 0.5189, 0.8281, 0.6088], ["Pr", 0.3172, 0.6874, 0.8646], ["O", 0.9297, 0.4387, 0.0252], ["O", 0.669, 0.766, 0.4938], ["O", 0.6005, 0.0688, 0.2413], ["O", 0.3534, 0.1305, 0.479], ["O", 0.5762, 0.2324, 0.4455], ["O", 0.4298, 0.3249, 0.6563], ["O", 0.8961, 0.6416, 0.2298], ["O", 0.9096, 0.9189, 0.5224], ["O", 0.8618, 0.3092, 0.5462], ["Pr", 0.554, 0.5018, 0.6725], ["O", 0.7799, 0.3089, 0.8879], ["Pr", 0.7313, 0.2318, 0.1871], ["Pr", 0.8157, 0.762, 0.0859], ["O", 0.1135, 0.145, 0.308], ["Pr", 0.4996, 0.1329, 0.6296], ["O", 0.9901, 0.3707, 0.7626], ["Pr", 0.4919, 0.3722, 0.319], ["O", 0.6813, 0.8657, 0.9863], ["O", 0.3519, 0.289, 0.0105], ["O", 0.8639, 0.6287, 0.4922], ["Sc", 0.4766, 0.0823, 0.352], ["O", 0.9263, 0.1392, 0.805], ["O", 0.469, 0.7288, 0.9952], ["Sc", 0.0596, 0.9662, 0.9113], ["O", 0.8796, 0.1742, 0.0761], ["O", 0.7173, 0.3972, 0.6752], ["O", 0.3827, 0.0043, 0.0168], ["O", 0.6763, 0.1532, 0.7392], ["Sc", 0.7046, 0.355, 0.4887], ["O", 0.218, 0.3257, 0.738], ["O", 0.139, 0.8687, 0.5294], ["Pr", 0.0485, 0.5783, 0.116], ["O", 0.1802, 0.8443, 0.9123], ["O", 0.622, 0.1228, 0.0006], ["Pr", 0.9642, 0.0287, 0.1822], ["O", 0.3246, 0.4274, 0.4009], ["O", 0.9418, 0.6828, 0.9696], ["O", 0.9139, 0.9355, 0.9969], ["Sc", 0.0459, 0.7064, 0.8341], ["O", 0.5456, 0.3989, 0.866], ["O", 0.6945, 0.6353, 0.7629], ["Sc", 0.3752, 0.328, 0.8321], ["O", 0.0965, 0.8868, 0.2543]]}, "run_times": ["r²SCAN and HSE06 on the channel's crystal in our DFT code (8 atoms): 8 s on 16 vCPUs (Intel Xeon).", "melt, quench and vibrations of the glass with PET-MAD, 6 runs (100 atoms): 1,997 to 2,659 s each on 4 vCPUs (AMD EPYC).", "r²SCAN relaxation of the glass in our DFT code, 6 runs (100 atoms): 139 to 370 s each on 16 vCPUs (AMD EPYC, Intel Xeon).", "levels of the glass in our DFT code, once with HSE06 and twice with dielectric-dependent PBE0, 6 runs (100 atoms): 253 to 613 s each on 16 vCPUs (AMD EPYC, Intel Xeon).", "melt and quench of the insulator on the channel with PET-MAD, 10 runs (275 atoms): 753 to 2,387 s each on 16 vCPUs (AMD EPYC, Intel Xeon).", "r²SCAN relaxation of the stack in our DFT code, 10 runs (371 atoms): 237 to 922 s each on 16 vCPUs (AMD EPYC, Intel Xeon)."]}